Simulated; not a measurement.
{"formula": "LaGdCu2O2S2", "space_group": "P4mm", "property": "orbital make-up of the electronic states", "method": {"name": "r²SCAN, with Löwdin's projections of the states", "program": "our DFT code", "known_error": "In our tests on 61 crystals, our DFT code and VASP agreed within 0.05 eV on a centre and 1 point on a share nine times in ten, but another choice of orbitals often changes a share by 10 to 60% of itself, and typically moves a centre by 0.1 eV, or by 0.3 for an early metal's d and 0.7 for a metal's p."}, "notes": ["Our DFT code projects the states on free atoms' orbitals, made orthogonal by Löwdin's method, and our own script averages over energy, so counts and shares are approximate.", "A shell's centre is the mean energy of the middle 80% of its filled states, over all its element's atoms, and its marks are the means around their 10% and 90% points. Its count includes its share of the bonds, so a formally empty shell has one too.", "What a shell has below the lowest energy that is counted, as in the 2s bands of N, O and F, is left out, so its count can be short.", "r²SCAN puts Gd's filled 4f states about 3 eV too high, and its empty ones too low.", "Energies are from the valence-band top, and states are counted down to −12 eV. A shell may have gaps between its marks, so its centre is a mean and needn't be a level. Weight in a distant band can pull a mark far out, and the centre too.", "The shares of the highest filled and the lowest empty state are means over any states that are degenerate with them. Those within 0.3 eV can differ, since a flatter band nearby can outweigh that state.", "The rest of the states lies in shells that aren't named, such as most elements' outer s, or in no orbital, as between the atoms. At the lowest empty state it is so large that the named shells are a poor description. Most metals' empty p shells aren't projected on, so their neighbours' counts and shares take in part of that weight.", "The d shells of La and Gd are wide enough to take in part of the neighbours' states, so their weight in the filled states can be too high.", "The f shell of La is empty in the free atom, so its count is mixed in from other states, and its weight in the filled states depends much on the projection.", "r²SCAN puts the empty f levels of La too low, so their share of the lowest empty states can be too high.", "These states are calculated without spin–orbit coupling, which would split Gd 4f.", "The remaining notes are on the crystal's structure and ground state.", "r²SCAN binds monovalent Cu in oxides too weakly against divalent Cu and the metal, by about 0.1 eV for each Cu atom in our test against measurement. So it makes Cu₂O unstable against CuO and Cu, though the real one is stable.", "The gap in r²SCAN is typically 20 to 30% too narrow, by our tests.", "r²SCAN can choose the wrong magnetic order, or give one to a crystal that really has none."], "values": {"filled_shells": {"La 5d": {"electrons_per_atom": 1.3, "centre_eV": -4.04, "lower_mark_eV": -5.4, "upper_mark_eV": -1.7}, "La 4f": {"electrons_per_atom": 0.2, "centre_eV": -2.99, "lower_mark_eV": -4.5, "upper_mark_eV": -0.8}, "Gd 5d": {"electrons_per_atom": 1.3, "centre_eV": -4.03, "lower_mark_eV": -5.4, "upper_mark_eV": -2.0}, "Gd 4f": {"electrons_per_atom": 7.1, "centre_eV": -4.46, "lower_mark_eV": -4.7, "upper_mark_eV": -3.8}, "Cu 3d": {"electrons_per_atom": 9.8, "centre_eV": -2.1, "lower_mark_eV": -4.0, "upper_mark_eV": -0.8}, "O 2p": {"electrons_per_atom": 4.7, "centre_eV": -3.59, "lower_mark_eV": -4.8, "upper_mark_eV": -2.4}, "S 3p": {"electrons_per_atom": 4.9, "centre_eV": -3.85, "lower_mark_eV": -5.8, "upper_mark_eV": -0.7}}, "shares_within_0.3_eV_of_the_valence_band_top_percent": {"Cu 3d": 47, "S 3p": 45, "O 2p": 2, "La 5d": 1, "Gd 5d": 1, "La 4f": 1, "the rest": 2}, "shares_within_0.3_eV_of_the_conduction_band_bottom_percent": {"La 5d": 18, "La 4f": 16, "Gd 5d": 11, "Gd 4f": 6, "S 3p": 5, "Cu 3d": 4, "O 2p": 1, "the rest": 38}, "shares_of_the_highest_filled_state_percent": {"S 3p": 49, "Cu 3d": 45, "O 2p": 3, "Gd 5d": 1, "the rest": 1}, "shares_of_the_lowest_empty_state_percent": {"Gd 5d": 11, "S 3p": 10, "Cu 3d": 5, "Gd 4f": 1, "the rest": 73}}, "structure": {"cell": {"a": 3.913, "c": 8.454}, "sites": [["La", "1a", 0, 0, 0], ["Gd", "1b", 0.5, 0.5, 0.2896], ["Cu", "2c", 0.5, 0, 0.6402], ["O", "2c", 0.5, 0, 0.1549], ["S", "1a", 0, 0, 0.4798], ["S", "1b", 0.5, 0.5, 0.808]], "relaxed_in": "r²SCAN", "starting_structure": "a calculated one from the Open Quantum Materials Database"}, "ground_state": {"method": "r²SCAN", "program": "our DFT code", "energy_above_hull_meV_per_atom": 15, "magnetic_order": "antiferromagnetic"}, "run_times": {"this_property": ["Our DFT code, r²SCAN single point with density of states (16 atoms, 75 k-points, 700-point k-mesh for the density of states, spin-polarised): 3.3 min on 16 vCPUs (Intel Xeon)."]}}